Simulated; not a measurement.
{"formula": "V4MnGa", "space_group": "P4/mmm", "property": "orbital make-up of the electronic states", "method": {"name": "r²SCAN, with Löwdin's projections of the states", "program": "our DFT code", "known_error": "In our tests on 61 crystals, our DFT code and VASP agreed within 0.05 eV on a centre and 1 point on a share nine times in ten, but another choice of orbitals often changes a share by 10 to 60% of itself, and typically moves a centre by 0.1 eV, or by 0.3 for an early metal's d and 0.7 for a metal's p."}, "notes": ["Our DFT code projects the states on free atoms' orbitals, made orthogonal by Löwdin's method, and our own script averages over energy, so counts and shares are approximate.", "A shell's centre is the mean energy of the middle 80% of its filled states, over all its element's atoms, and its marks are the means around their 10% and 90% points. Its count includes its share of the bonds, so a formally empty shell has one too.", "Energies are from the Fermi level, and states are counted down to −12 eV, or −17 for V 3d, Ga 4s and Ga 4p. A shell may have gaps between its marks, so its centre is a mean and needn't be a level. Weight in a distant band can pull a mark far out, and the centre too.", "Densities of states are of both spins, and are converged to about 5%, except beside narrow peaks and in dips. Those at the Fermi level are averaged over about 0.1 eV, so beside a steep edge they take in its tail.", "The rest of the states lies in shells that aren't named, such as most elements' outer s, or in no orbital, as between the atoms. Most metals' empty p shells aren't projected on, so their neighbours' counts and shares take in part of that weight.", "The remaining notes are on the crystal's structure and ground state.", "r²SCAN can give a metal moments that are too large, or that the real one lacks, and can choose the wrong order.", "r²SCAN's large moments on V made several metals' volumes over 5% too large in our tests."], "values": {"filled_shells": {"V 3d": {"electrons_per_atom": 4.0, "centre_eV": -1.49, "lower_mark_eV": -3.3, "upper_mark_eV": -0.4}, "Mn 3d": {"electrons_per_atom": 5.7, "centre_eV": -2.43, "lower_mark_eV": -3.5, "upper_mark_eV": -0.9}, "Ga 4s": {"electrons_per_atom": 1.2, "centre_eV": -7.09, "lower_mark_eV": -9.3, "upper_mark_eV": -3.4}, "Ga 4p": {"electrons_per_atom": 2.6, "centre_eV": -3.06, "lower_mark_eV": -6.6, "upper_mark_eV": -0.8}}, "states_at_the_fermi_level_per_eV_per_atom": 0.74, "mean_states_per_eV_per_atom_in_ranges_from_the_fermi_level": {"−1.5 to 0 eV": 1.34, "−0.3 to 0 eV": 0.6, "0 to 0.3 eV": 0.69, "0 to 1.5 eV": 0.73}, "shares_at_the_fermi_level_percent": {"V 3d": 83, "Mn 3d": 4, "Ga 4p": 3, "the rest": 9}, "states_at_the_fermi_level_per_eV_per_atom_of_its_element": {"V 3d": 0.93, "Mn 3d": 0.17, "Ga 4s": 0.006, "Ga 4p": 0.14}}, "structure": {"cell": {"a": 3.1, "c": 8.646}, "sites": [["V", "2g", 0, 0, 0.3337], ["V", "2h", 0.5, 0.5, 0.1745], ["Mn", "1a", 0, 0, 0], ["Ga", "1d", 0.5, 0.5, 0.5]], "relaxed_in": "r²SCAN", "starting_structure": "a calculated one from the Open Quantum Materials Database"}, "ground_state": {"method": "r²SCAN", "program": "our DFT code", "energy_above_hull_meV_per_atom": 94, "magnetic_order": "antiferromagnetic"}, "notes_on_the_results": {"notes": ["Within 1.5 eV of the Fermi level the density of states, per eV and atom and averaged over about 0.1 eV, is highest (1.84) at −0.75 eV. It stays above half of that from −1.83 to −0.38 eV, which reaches beyond those 1.5 eV. Within 1.5 eV of the Fermi level it is lowest (0.48) at +0.65 eV."]}, "run_times": {"this_property": ["Our DFT code, r²SCAN single point with density of states (12 atoms, 363 k-points, 1,764-point k-mesh for the density of states, spin-polarised): 50 s on 16 vCPUs (Intel Xeon)."]}}